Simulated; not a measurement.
{"formula": "Pd5AuIn3", "space_group": "P6_3/mcm", "property": "optical response and colour of a metal", "method": {"name": "r²SCAN", "program": "dft", "known_error": "In our tests on 21 metals, its reflectance near 633 nm missed the measured one by 4 percentage points in the median, but by 19 to 28 in copper, TiN and AuAl₂, and in an earlier test by 38 in VN."}, "notes": ["The spectrum is that of independent particles, without local fields or spin–orbit coupling. The free electrons' damping isn't calculated, but taken as 0.1 eV. The transitions between bands are smeared by 0.1 eV, and their lifetimes, which would smooth peaks and dips, are left out.", "A reflectance is a flat surface's at normal incidence, and the colour is that of its mirror reflection in daylight. They and ε are means over polarisations. The film is free-standing and has that mean ε, and the sunlight is AM1.5G. The sphere is far smaller than the wavelength, and a value for a range is a mean over photon energy.", "The lowest plasmon is taken as the first energy at which ε₁ rises through zero with an ε₂ under 2, or under 5 if that zero is sharp. The strongest peak of energy loss can lie far higher. Over 8 eV ε₁ often grazes zero, so the plasmon can be many eV wide, and another zero could have counted. Its energy hasn't been tested against measurement."], "structure": {"cell": {"a": 7.923, "c": 5.626}, "sites": [["Pd", "4d", "1/3", "2/3", 0], ["Pd", "6g", 0.3093, 0, 0.25], ["Au", "2b", 0, 0, 0], ["In", "6g", 0.64, 0, 0.25]], "relaxed_in": "r²SCAN", "starting_structure": "a calculated one from the Alexandria database"}, "values": {"unscreened_plasma_energy_of_free_electrons_eV": 5.2, "least_unscreened_plasma_energy_over_polarisations_eV": 5.0, "polarisation_of_plasmon_and_onset": "none, as they are those of the mean ε", "lowest_plasmon_eV": 11.29, "interband_onset_eV": null, "reflectance_percent": {"450 nm": 47, "550 nm": 52, "633 nm": 62, "650 nm": 63}, "permittivity_at_633_nm": {"ε1": -7.4, "ε2": 10}, "interband_ε2": {"0.5 eV": 90, "0.75 eV": 52, "1 eV": 34, "1.25 eV": 18, "1.5 eV": 12, "2 eV": 9.6, "3 eV": 7.5, "5 eV": 5.9}, "plasmonic_quality_−ε1/ε2_at_633_nm": 0.74, "colour_CIELAB": {"L*": 79, "a*": 3, "b*": 7, "C*": 8}, "sunlight_absorbed_by_an_opaque_piece_percent": 32, "daylight_through_a_10_nm_film_percent": 40, "width_of_hyperbolic_range_eV": 0.0, "absorption_of_a_small_sphere_in_water_um2_per_um3": {"400 to 700 nm": 28, "700 to 1350 nm": 4.4}, "mean_interband_ε2_from_800_to_2500_nm": 36}, "ground_state": {"method": "r²SCAN", "program": "dft", "energy_above_hull_meV_per_atom": 32, "magnetic_order": "none"}, "notes_on_the_results": {"notes": ["The free electrons' plasma energy is 5.20 eV (5.3 across c and 5.0 along c). The mean ε₁ first rises through zero at 3.66 eV, but with an ε₂ of 7.0 that is too damped to count as a plasmon. The lowest zero that is sharp, or has little loss, is the plasmon at 11.29 eV.", "The mean ε₂ of the transitions between bands is already over 1 at 0.3 eV, the lowest energy that is looked at, so no onset is given. A clear window, in which it stays under 1 just above the plasmon, is looked for only where the plasmon lies under 5 eV.", "The absorption of a small sphere of it in water has no strong, clear peak between 0.5 and 5 eV, but rises to 61 μm² per μm³ by 5 eV. The sphere's plasmon needs ε₁ near −3.5 and a small ε₂.", "From 6.88 eV to 7.46 eV, ε₁ is negative for one polarisation and positive for another, and that is the widest of several such stretches. But to count as hyperbolic it has to be larger in size than ε₂ in both, and no such range is 0.05 eV wide. Within that stretch it comes nearest at 7.13 eV, where ε is 0.10 + 4.8i across c and −0.12 + 5.2i along c."]}, "run_times": {"this_property": ["r²SCAN single point with independent-particle optics (18 atoms, 288 k-points, 293 bands, k·p interpolation between the k-points): 4.3 min on 4 vCPUs (Intel Xeon)."]}}